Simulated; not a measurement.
{"formula": "BPO4", "space_group": "I-4", "property": "relaxed structure and ground state", "method": {"name": "r²SCAN", "program": "VASP 6.6.1", "in_general": "The crystal is relaxed with density functional theory in VASP, a plane-wave PAW code, using r²SCAN, a meta-GGA functional, with spin. DFT starts from a learned potential's guess (PET-MAD or PET-OMat) where that lies near the starting structure, and from the starting structure too where the guess goes far. A few collinear magnetic orders are tried wherever a moment survives, and the relaxation keeps the starting symmetry unless such an order lowers it. All this is at 0 K, for perfectly ordered crystals, without zero-point energy, spin–orbit coupling, a Hubbard U or long-range dispersion forces. VASP gives the energies, forces and stresses, and our own optimiser moves the atoms and the cell, with the stress corrected for the finite cutoff."}, "structure": {"cell": {"a": 4.348, "c": 6.656}, "sites": [["B", "2a", 0, 0, 0], ["P", "2c", 0, 0.5, 0.25], ["O", "8g", 0.1391, 0.2415, 0.1232]], "relaxed_in": "r²SCAN", "starting_structure": "a measured one from the Crystallography Open Database", "before_relaxation": {"space_group": "I-4", "cell": {"a": 4.332, "c": 6.64}, "sites": [["B", "2a", 0, 0, 0], ["P", "2c", 0, 0.5, 0.25], ["O", "8g", 0.138, 0.24, 0.119]]}}, "values": {"volume_Å3_per_atom": 10.49, "density_g_per_cm3": 2.79, "formation_energy_eV_per_atom": -2.473, "cohesive_energy_eV_per_atom": 5.94, "band_gap_eV": 8.26, "least_direct_gap_eV": 8.48, "magnetic_order": "none"}, "measured": ["Measured at an unlisted temperature: a = 4.332 Å and c = 6.640 Å (Zeitschrift für Physikalische Chemie, Abteilung B: Chemie der Elementarprozesse, Aufbau der Materie 24, 215, 1934; COD 1010299). Cells that old were often given in kX units, and so may be 0.2% too short. The relaxed volume is 1.0% larger. In the measured cell, the relaxed fractional coordinates put every atom within 0.03 Å of its measured place."], "notes_on_the_results": {"notes": ["Relaxed BPO₄: space group I-4, 6 atoms in the primitive cell, 10.49 Å³ per atom, 2.79 g/cm³", "Neighbours: B has 4 O at 1.46 Å. P has 4 O at 1.53 Å. O has 1 B at 1.46 Å and 1 P at 1.53 Å (B–O–P 132°).", "Formation energy: −2.473 eV per atom, from α-rhombohedral B (space group R-3m), black P (space group Cmce; measured enthalpies start from red P or else from white P, which lies higher) and O₂ molecules.", "Magnetism: no moments survive from a start with parallel spins.", "Band gap (r²SCAN): 8.26 eV, indirect, from the zone-boundary point k = (0, 0, 1) to Γ. The least direct gap is 8.48 eV, at Γ. Here k is in the reciprocal axes of the conventional cell."]}, "run_times": {"this_calculation": ["VASP, r²SCAN single point, 2 runs (6 atoms): 24 s (300 k-points) and 25 s (75 k-points, spin-polarised, light settings) on 4 vCPUs (Intel Xeon).", "The learned potential PET-OMat, finite-difference Hessian to precondition DFT's relaxation (6 atoms): 9 s on 4 vCPUs (AMD EPYC).", "VASP, r²SCAN relaxation (6 atoms, 75 k-points, 3 steps): 69 s on 4 vCPUs (AMD EPYC).", "VASP, r²SCAN single point with band energies (6 atoms, 144 k-points, bands at 147 k-points): 52 s on 4 vCPUs (Intel Xeon).", "Together these used 12 vCPU-minutes."]}}